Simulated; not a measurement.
{"material": "amorphous Hf₅₀Y₃₃Zr₁₇ oxynitride with 22% N", "nominal_atomic_percent": {"Hf": 18.85, "N": 13.71, "O": 48.6, "Y": 12.44, "Zr": 6.41}, "how_its_cells_were_made": "The learned potential PET-MAD-S 1.6 cooled 6 melts of about 100 atoms (starting temperature 4400 to 4500 K) at 98 to 99 K/ps, with its pressure corrected to DFT's, to 45% of their starting temperature, and then to 300 K in a few ps. VASP, in r²SCAN+rVV10 without spin, then relaxed each glass's atoms and volume at 0 K. Springs kept the hot anions from pairing. So fast a quench leaves more disorder than a real glass has, and the composition may really crystallise or unmix.", "cell": "Number 6 of 6. One cell's values scatter about the glass's.", "atoms_in_the_cell": {"Hf": 20, "N": 14, "O": 49, "Y": 12, "Zr": 6}, "structure": {"method": "A learned potential's quench, last relaxed in r²SCAN+rVV10 by our DFT code.", "cubic_cell_side_angstrom": 11.133, "positions_angstrom": {"Hf": [[10.46, 2.83, 9.68], [6.49, 2.06, 5.0], [0.99, 10.24, 3.32], [3.06, 5.47, 6.9], [2.24, 7.73, 9.01], [5.27, 6.79, 10.02], [4.01, 1.2, 3.69], [3.91, 5.07, 1.44], [9.3, 10.7, 5.85], [5.48, 7.49, 6.77], [10.95, 8.49, 0.05], [3.67, 8.32, 3.96], [0.86, 8.06, 6.12], [9.18, 3.62, 5.74], [5.21, 1.97, 10.93], [8.38, 5.78, 10.82], [10.39, 7.36, 2.6], [8.98, 7.42, 5.45], [5.15, 10.08, 9.09], [9.77, 3.6, 2.61]], "N": [[10.13, 8.65, 6.69], [7.58, 9.78, 1.47], [5.4, 5.41, 6.32], [10.81, 3.7, 4.45], [3.38, 6.4, 2.98], [10.75, 9.5, 1.89], [0.12, 7.17, 4.42], [1.9, 0.99, 3.41], [5.09, 3.16, 3.79], [9.97, 4.58, 10.48], [8.03, 3.18, 3.93], [3.4, 6.26, 11.05], [6.18, 0.49, 3.65], [1.37, 6.48, 7.39]], "O": [[3.98, 6.8, 8.26], [8.24, 4.47, 1.44], [1.11, 3.95, 9.28], [6.81, 1.65, 1.15], [4.86, 8.79, 1.95], [9.54, 10.93, 7.83], [3.49, 7.21, 5.7], [4.06, 8.6, 10.17], [8.9, 6.84, 9.2], [7.04, 10.59, 8.86], [6.6, 6.82, 0.33], [1.96, 9.35, 4.99], [2.46, 9.2, 2.5], [1.41, 1.02, 7.12], [2.17, 4.05, 1.67], [9.04, 1.49, 10.12], [1.83, 9.23, 7.77], [7.44, 7.79, 6.66], [8.19, 9.42, 4.74], [1.65, 9.16, 10.55], [4.53, 1.39, 5.75], [5.34, 3.85, 0.65], [5.69, 8.05, 4.55], [10.82, 5.29, 2.18], [5.25, 11.05, 10.85], [8.61, 7.03, 3.48], [0.53, 6.96, 9.83], [2.82, 4.5, 5.16], [7.29, 0.35, 6.16], [7.22, 3.05, 6.72], [4.09, 1.23, 1.69], [9.92, 9.82, 10.15], [10.9, 10.88, 4.73], [0.82, 1.3, 10.1], [6.14, 8.12, 8.78], [3.75, 0.26, 8.52], [6.48, 5.27, 9.31], [10.54, 2.04, 1.62], [4.18, 10.3, 4.38], [3.29, 2.42, 10.68], [1.08, 7.24, 1.3], [5.85, 5.47, 2.66], [9.27, 5.6, 6.3], [3.81, 3.91, 7.98], [5.03, 9.56, 6.87], [9.43, 7.17, 0.71], [9.6, 1.62, 5.89], [9.81, 3.36, 7.87], [6.05, 2.36, 9.14]], "Y": [[0.39, 10.74, 8.75], [8.39, 8.85, 8.52], [6.86, 7.71, 2.29], [0.58, 1.77, 5.18], [1.9, 1.85, 1.14], [1.32, 5.27, 3.72], [3.19, 10.81, 6.47], [0.87, 5.29, 0.14], [9.15, 0.1, 0.77], [10.51, 5.61, 8.28], [7.91, 1.33, 8.23], [2.52, 2.26, 8.72]], "Zr": [[4.73, 5.14, 4.37], [5.84, 4.04, 7.9], [3.02, 8.17, 0.88], [5.93, 10.76, 1.67], [6.66, 3.5, 2.24], [6.25, 10.1, 5.05]]}}, "density": {"method": "The volume that VASP's r²SCAN+rVV10 gave after the learned potential's quench.", "known_error": "It was 4% from the measured density (root mean square) in 45 oxide glasses and dense films.", "g_per_cm3": 7.42}, "thermal_conductivity": {"method": "Calculated by the harmonic theory of Allen and Feldman, in r²SCAN+rVV10 without spin, by our plane-wave PAW DFT code. That relaxed the cell's atoms again at its volume, to 0.003 eV/Å, and found its force constants by perturbation theory, at 500 eV and Γ. They were interpolated to 4×4×4 wavevectors, with the long-ranged forces of the Born charges. A mode's diffusivity sums its couplings to the others by the heat flux, and we gave that sum's delta function a Gaussian's standard deviation of 1 meV, which is four spacings of the lower half of the modes. The modes have Bose–Einstein statistics, and the structure is frozen at every temperature. Anharmonicity, the long free paths of sound waves, any electrons' heat and a film's interfaces are left out.", "known_error": "It usually reads low, and it failed its check on films. For about 55 bulk oxide glasses at room temperature, it gave a median 0.8 of the measured value, and 0.65 to 1.1 for eight in ten. About a quarter of those were measured as diffusivities, which we multiplied by our own heat capacities. For 19 oxide and nitride films the median was 0.8 too, but that range was 0.5 to 1.6, and it predicted the changes between one laboratory's films no better than assuming none. In–Zn and In–Ga–Zn oxides read 0.45 to 0.75, and no oxide of Hf or Zr could be checked. Other temperatures are nearly unchecked, and the cold values can be much lower still, as Si₃N₄'s was at 100 K.", "at_300_k_w_per_m_k": 0.783, "along_x_y_and_z_at_300_k_w_per_m_k": [0.765, 0.754, 0.83], "by_temperature_w_per_m_k": {"100 K": 0.402, "150 K": 0.548, "200 K": 0.654, "250 K": 0.73, "300 K": 0.783, "400 K": 0.849, "500 K": 0.885, "600 K": 0.906}}, "dielectric_response": {"method": "Perturbation theory in r²SCAN+rVV10 by our DFT code, on a shifted 2×2×2 mesh, with the ions' part from the harmonic modes at Γ. One soft mode can dominate that part in a cell.", "known_error": "These weren't themselves checked against measurements. In 356 oxide cells both constants were a median 2% above those of a method in VASP, whose static constant erred by about 25% against measured oxides. That one was 1.6 to 1.8 times too high for five of nine films with much La or Zr, and only 0.4 to 0.6 of the four highest measured constants, those of Nb₂O₅, SrTa₂O₆, LaLuO₃ and a bismuth borate.", "electronic_dielectric_constant": 4.8, "static_dielectric_constant": 19.7, "mean_born_charges_e": {"Hf": 4.71, "N": -3.09, "O": -2.57, "Y": 3.9, "Zr": 4.73}}, "run_times": ["r²SCAN+rVV10 relaxation, perturbation theory with a field and Allen–Feldman sums in our DFT code (101 atoms): 958 s on 16 vCPUs (Intel Xeon)."]}